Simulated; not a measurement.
{"formula": "RbTi2Br9", "space_group": "P2/c", "property": "point defect", "of": {"defect": "O on Br's site", "site": ["Br", "2f", 0.5, 0.4571, 0.25]}, "method": {"name": "r²SCAN+rVV10 supercell at one k-point, searched from several starting structures in PBEsol, corrected for its size, and set against HSE06's band edges", "program": "VASP 6.6.1, with our DFT code for the band edges and the permittivity, and pydefect 0.10.1 for the correction", "known_error": "Twenty-four acceptors' levels were 0.26 eV from measured ones on average, and mostly too deep, and localised holes were up to 0.8 eV too deep; formation energies were 0.5 eV off for Schottky and Frenkel pairs, nearly all in halides, and a like calculation of neutral oxygen vacancies was 0.8 eV off."}, "notes": ["The remaining notes are on the crystal's structure and ground state.", "The gap of a halide in r²SCAN+rVV10 is typically 25 to 35% too narrow, by our tests."], "caution": "Some of these results are doubtful; see the notes after them.", "structure": {"cell": {"a": 9.571, "b": 6.518, "c": 12.564, "beta": 113.09}, "sites": [["Rb", "2e", 0, 0.0856, 0.25], ["Ti", "4g", 0.3233, 0.245, 0.6321], ["Br", "2f", 0.5, 0.4571, 0.25], ["Br", "4g", 0.1067, 0.3985, 0.6534], ["Br", "4g", 0.2036, 0.0782, 0.0553], ["Br", "4g", 0.2944, 0.4022, 0.4541], ["Br", "4g", 0.4112, 0.0904, 0.8443]], "relaxed_in": "r²SCAN+rVV10", "starting_structure": "a guess, made by putting other elements into another crystal's structure, and relaxing or resizing it with learned potentials"}, "values": {"host_band_gap_eV": 2.69, "stable_charges": [1, 0, -1], "transition_levels": [{"charges": "+1/0", "above_valence_band_eV": null, "below_conduction_band_eV": null}, {"charges": "0/-1", "above_valence_band_eV": 1.16, "below_conduction_band_eV": 1.53, "kind": "hole localised at the defect"}], "formation_energy_with_fermi_level_at_valence_band_top_eV": {"+1": 1.41, "0": 1.8, "-1": 2.96}, "formation_energy_with_fermi_level_in_mid_gap_eV": 1.61, "growth_for_these_energies": {"chemical_potentials_from_elements_at_0_K_eV": {"O": -3.59, "Br": -0.93}, "in_equilibrium_with": ["the phases into which the crystal would decompose, in its place", "solid TiBr₄ (structure by analogy)", "solid TiBr₃ from the Materials Project", "solid TiO₂ from the Materials Project"]}, "unpaired_electrons": {"+1": 0, "0": 1, "-1": 0}, "capture_of_a_carrier": {"charge_before": 0, "captures": "electron", "zero_phonon_line_eV": 1.53, "relaxation_energy_eV": 0.73, "mean_phonon_energy_meV": 23, "huang_rhys_factor": 32.3, "classical_barrier_to_nonradiative_capture_eV": 0.22, "emission_peak_if_radiative_eV": 0.8, "emission_width_at_300_K_eV": 0.47}}, "ground_state": {"method": "r²SCAN+rVV10", "program": "our DFT code", "energy_above_hull_meV_per_atom": 5, "magnetic_order": "none"}, "notes_on_the_results": {"notes": ["Charges from +1 to −1 were calculated, in a supercell of 48 atoms whose images lie 11.6 Å apart. There, at one mean-value k-point, away from Γ, VASP relaxed 13 defect structures with PBEsol, and then, with r²SCAN+rVV10, the best at each charge that the defect held. A relaxation stops, often at its first step in the second functional, once it is predicted to gain under 4 meV more in the first or 8 meV in the second, and that gain is counted. One that runs out of steps may have up to 50 meV left. The size correction (after Kumagai and Oba) uses a static permittivity of 6.6 to 10.7 by axis. Of three sites it is on the one that is lowest at a charge of −1, by 0.51 and 0.59 eV in PBEsol. Its other charges were started only there, and on another site its levels may differ. Of the five sites that Br has, only three were calculated.", "Aligned by the mean electrostatic potential, HSE06's valence-band top lies 0.44 eV below r²SCAN+rVV10's, and its conduction-band bottom 0.43 eV above r²SCAN+rVV10's, whose gap is 1.82 eV with the supercell's settings. Unless it is said below, a deep level stays put while those edges move, so its depth changes by that edge's shift.", "The level (+1/0) isn't settled, since if the localised hole comes out too deep, it comes out too near the valence band. The crossing (+1/−1) doesn't depend on that, and lies 0.77 eV above the valence-band top. At the level (0/−1) the hole is localised on a pair of Br that were 3.53 Å apart. Its energy is taken from the orbital that it empties, in the distorted cell with that orbital filled, since r²SCAN would spread it out, and moves with the valence-band top from r²SCAN to HSE06.", "At a charge of −1, it has 2 Ti at 1.84 Å, where Br had 2 Ti at 2.62 Å, and lies 0.8 Å off the site. At a charge of +1, it has 2 Ti at 1.89 Å and 1 Br at 2.30 Å, where Br had 2 Ti at 2.62 Å, and lies 2.1 Å off the site, and one Br atom has moved 1.3 Å off its site, and two Br have formed a bond of 2.41 Å. At a charge of 0 the defect has the localised hole. It is shared by two Br, which close from 3.53 to 3.00 Å and hold 47% and 38% of its orbital.", "By these energies the crystal can't form from Br₂ at 1000 K and 1 bar (−1.08 eV for Br), so, of the growths that its competing phases allow, the one that needs the least of that gas is taken, whether or not it is the best. These energies put the crystal 5 meV per atom above its competing phases of other formulas, which is within the functional's error, so it is taken as level with them, which narrows the chemical potentials' range or fixes them.", "At a charge of 0 the defect can capture an electron from the conduction-band bottom, which frees 1.53 eV. The atoms then move, by 5.6 amu^½ Å in mass-weighted distance, and give 0.73 eV to phonons, so the emission peaks at 0.80 eV. Of that relaxation, 0.13 eV is the correction for the cell's size, mostly for the ions' polarisation beyond it. The motion and its forces are only those within the cell. By the forces that set off that motion, the phonons' mean energy is 23 meV, and so the Huang–Rhys factor is 32. That makes the band 0.30 eV wide at half its height in the cold, and 0.47 eV at 300 K. The two states' parabolas cross 0.22 eV up, which is the classical barrier to capture without light. Any error in HSE06's gap passes into these energies. Stiff modes rule the phonons' mean energy, so the Huang–Rhys factor is a lower bound. The electron is taken from its band's edge, though by this method it first traps itself in this crystal, by 0.24 eV, which would lower the zero-phonon line by as much. In our tests in GaN, this method's emission peaks were 0.15 to 0.9 eV too low.", "By this method a hole also traps itself in the perfect crystal, by 0.25 eV, so no more than the rest of its depth binds it to the defect.", "These numbers aren't settled, and are only for information. Counted from the valence-band top, the runs put the level (+1/0) at 0.39 eV.", "At a charge of +1 it has moved so far that it is really an interstitial beside a vacancy. Only the nearest neighbours are listed, so longer bonds may be left out. HSE06 often makes so wide a gap too narrow, by a few tenths of an eV or, in the widest, by over 2 eV, so levels may lie further from one edge or both than is given, and one just inside the true gap may be missed. The edges' error also passes into the formation energies of charged states, and of those with a shallow or localised carrier."]}, "run_times": {"this_property": ["Our DFT code, r²SCAN single point (24 atoms, 12 k-points): 10 s on 4 vCPUs (Intel Xeon).", "Our DFT code, r²SCAN single point (24 atoms, 60 k-points): 14 s on 16 vCPUs (Intel Xeon).", "Our DFT code, r²SCAN single point with band energies, 4 runs (24 atoms): from 10 s (45 k-points, bands at 4 k-points) to 16 s (12 k-points, bands at 55 k-points) on 16 vCPUs, summing to 54 s.", "Our DFT code, HSE06 single point with band energies (24 atoms, 12 k-points, bands at 3 k-points): 2.4 min on 32 vCPUs (Intel Xeon).", "Our DFT code, r²SCAN DFPT Γ-point phonons, permittivity and Born charges with their ground state (24 atoms, 24 k-points, further k-points of its own for the field's response): 94 s on 16 vCPUs (AMD EPYC).", "pydefect, finite-size charge corrections, 18 runs: 2 to 3 s each on 4 vCPUs, summing to 39 s.", "Its runs, timed or not, include those on the perfect crystal, and any on an element, but not those behind its hull of competing phases."]}}